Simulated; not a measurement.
{"formula": "(Br5)(AsF6)", "space_group": "C2/c", "property": "orbital make-up of the electronic states", "method": {"name": "r²SCAN+rVV10, with Löwdin's projections of the states", "program": "our DFT code", "known_error": "In our tests on 61 crystals, our DFT code and VASP agreed within 0.05 eV on a centre and 1 point on a share nine times in ten, but another choice of orbitals often changes a share by 10 to 60% of itself, and typically moves a centre by 0.1 eV, or by 0.3 for an early metal's d and 0.7 for a metal's p."}, "notes": ["Our DFT code projects the states on free atoms' orbitals, made orthogonal by Löwdin's method, and our own script averages over energy, so counts and shares are approximate.", "A shell's centre is the mean energy of the middle 80% of its filled states, over all its element's atoms, and its marks are the means around their 10% and 90% points. Its count includes its share of the bonds, so a formally empty shell has one too.", "What a shell has below the lowest energy that is counted, as in the 2s bands of N, O and F, is left out, so its count can be short.", "Energies are from the valence-band top, and states are counted down to −12 eV, or −17 for As 4s. A shell may have gaps between its marks, so its centre is a mean and needn't be a level. Weight in a distant band can pull a mark far out, and the centre too.", "The shares of the highest filled and the lowest empty state are means over any states that are degenerate with them. Those within 0.3 eV can differ, since a flatter band nearby can outweigh that state.", "The rest of the states lies in shells that aren't named, such as most elements' outer s, or in no orbital, as between the atoms.", "These states are calculated without spin–orbit coupling, which would split Br 4p."], "caution": "The crystal's structure or ground state is in some doubt; see the notes after the results.", "values": {"filled_shells": {"As 4s": {"electrons_per_atom": 0.6, "centre_eV": -10.53, "lower_mark_eV": -10.6, "upper_mark_eV": -10.5}, "As 4p": {"electrons_per_atom": 0.9, "centre_eV": -6.76, "lower_mark_eV": -6.9, "upper_mark_eV": -6.1}, "Br 4p": {"electrons_per_atom": 4.7, "centre_eV": -2.51, "lower_mark_eV": -5.5, "upper_mark_eV": -0.6}, "F 2p": {"electrons_per_atom": 5.6, "centre_eV": -3.94, "lower_mark_eV": -6.9, "upper_mark_eV": -2.5}}, "shares_within_0.3_eV_of_the_valence_band_top_percent": {"Br 4p": 99, "F 2p": 1}, "shares_within_0.3_eV_of_the_conduction_band_bottom_percent": {"Br 4p": 93, "F 2p": 2, "the rest": 6}, "shares_of_the_highest_filled_state_percent": {"Br 4p": 99, "F 2p": 1}, "shares_of_the_lowest_empty_state_percent": {"Br 4p": 92, "F 2p": 1, "As 4s": 1, "the rest": 6}}, "structure": {"cell": {"a": 12.84, "b": 8.815, "c": 10.636, "beta": 100.87}, "sites": [["As", "4e", 0, 0.3588, 0.25], ["Br", "4a", 0, 0, 0], ["Br", "8f", 0.0756, 0.2418, 0.924], ["Br", "8f", 0.1981, 0.1511, 0.8122], ["F", "8f", 0.0376, 0.3625, 0.4174], ["F", "8f", 0.0939, 0.2206, 0.2416], ["F", "8f", 0.0947, 0.502, 0.7403]], "relaxed_in": "r²SCAN+rVV10", "starting_structure": "a calculated one from the Open Quantum Materials Database"}, "ground_state": {"method": "r²SCAN+rVV10", "program": "our DFT code", "energy_above_hull_meV_per_atom": 30, "magnetic_order": "none"}, "notes_on_the_results": {"notes": ["The remaining notes are on the crystal's structure and ground state.", "The crystal's relaxation moved far from the starting structure.", "The crystal lies 30 meV per atom above another structure of this formula, one built by analogy with a form of AsI₅F₆, in space group C2/c too but with its atoms arranged differently.", "In our tests on crystals of molecules, so narrow a gap in r²SCAN+rVV10 was typically 25 to 40% narrower than HSE06's, which may itself be too narrow."]}, "run_times": {"this_property": ["Our DFT code, r²SCAN+rVV10 single point with density of states (24 atoms, 48 k-points, 384-point k-mesh for the density of states): 39 s on 16 vCPUs (AMD EPYC)."]}}